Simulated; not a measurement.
{"formula": "La3Pd4Zn4", "space_group": "Immm", "property": "plasma frequency and Fermi velocity", "method": {"name": "r²SCAN", "program": "The DFT code and BoltzTraP2 26.3.1", "known_error": "In our tests on 28 metals, its plasma frequencies missed the measured ones by 13% in the median and were mostly too high, most of all in the magnets Fe and FeSn, at 1.7 and 2.6 times the measured."}, "notes": ["BoltzTraP2 interpolated the bands from 1151 irreducible k-points. The sums over the Fermi surface are at 300 K, without spin–orbit coupling. The plasma frequency is Drude's, unscreened. All electrons are taken to have one mean free path λ, which isn't calculated. Correlations that make electrons heavier are left out."], "caution": "Some of these results are doubtful; see the notes after them.", "structure": {"cell": {"a": 4.197, "b": 7.426, "c": 14.445}, "sites": [["La", "2a", 0, 0, 0], ["La", "4j", 0.5, 0, 0.3697], ["Pd", "4h", 0, 0.1981, 0.5], ["Pd", "4i", 0, 0, 0.2163], ["Zn", "8l", 0, 0.3103, 0.3272]], "relaxed_in": "r²SCAN", "starting_structure": "a calculated one from the Materials Project"}, "values": {"plasma_frequency_eV": 3.62, "rms_fermi_velocity_1e5_m_per_s": 4.61, "resistivity_times_mean_free_path_1e-16_ohm_m2": 18.1, "lowest_plasma_frequency_eV": 2.91, "highest_plasma_frequency_eV": 4.37, "resistivity_times_mean_free_path_along_best_axis_1e-16_ohm_m2": 12.9, "resistivity_times_mean_free_path_along_worst_axis_1e-16_ohm_m2": 26.2}, "ground_state": {"method": "r²SCAN", "program": "dft", "energy_above_hull_meV_per_atom": 0, "magnetic_order": "none"}, "notes_on_the_results": {"notes": ["The plasma frequency is 4.37 eV along a, 3.44 along b and 2.91 along c, with a root mean square of 3.62.", "The resistivity times λ is 12.9 × 10⁻¹⁶ Ω m² along a, 20.0 along b and 26.2 along c, with a harmonic mean of 18.1.", "A check of the slopes at some points suggests that the interpolation makes the plasma frequency about 5% too low."]}, "run_times": {"this_property": ["r²SCAN single point with band energies, 7 runs (11 atoms, 192 k-points): from 14 s (bands at 171 k-points) to 89 s (bands at 1,151 k-points) on 16 vCPUs, summing to 3.9 min.", "BoltzTraP2, band interpolation and Boltzmann transport, 4 runs (11 atoms, 7 bands): from 3 s (77 irreducible k-points) to 7 s (1,151 irreducible k-points) on 4 vCPUs (AMD EPYC), summing to 16 s.", "Together these used 63 vCPU-minutes."]}}